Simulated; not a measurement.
{"formula": "RhPt6In", "space_group": "C2/m", "property": "relaxed structure and formation energy", "method": {"name": "r²SCAN", "program": "our DFT code", "known_error": "On alloys and other crystals with few anions or none in our tests, it missed measured formation enthalpies by 0.05 eV per atom and volumes by 1.5% on average. Its competing phases and elements may have used any of our builds. Put on one zero, their energies agreed within 0.13 meV per atom in nine of ten, but about one magnetic run in fifty ended in another state."}, "notes": ["A learned potential took the relaxation's first steps, and DFT finished it. No distortion of lower symmetry was looked for, except any that an order of spins or orbitals brings, so the crystal may be unstable against one.", "The values with spin–orbit coupling rest on a further run, with no atom moved and the spins started along c. All the others leave it out. In our tests on six compounds, our DFT code and VASP differed by 0.01 eV per atom on average in the coupling's effect on the formation energy.", "The hull is built from a list of measured and predicted phases of these elements, in the same method. Most of those were relaxed by a learned potential and then loosely by DFT, which in a few left the potential's cell as it was.", "In our tests the cohesive energies of 22 transition metals missed by 0.4 eV per atom on average, and a compound carries its elements' errors in proportion.", "The states at the Fermi level are averaged over about 0.1 eV.", "A label such as Pt1 counts that element's sites, in the structure's order.", "The formation energy is relative to fcc Rh, fcc Pt and tetragonal In.", "Our list of phases has no other structure of this formula, so none was compared.", "The magnetic orders were compared without spin–orbit coupling, which is strong on Rh, and can change which is lowest.", "r²SCAN can give a metal moments that are too large, or that the real one lacks, and can choose the wrong order."], "values": {"formation_energy_eV_per_atom": -0.18, "energy_above_hull_meV_per_atom": 49, "cohesive_energy_eV_per_atom": 5.42, "band_gap_eV": 0.0, "states_at_fermi_level_per_eV_per_atom": 1.05, "unenhanced_sommerfeld_coefficient_mJ_per_K2_per_mol_of_atoms": 2.48, "density_g_per_cm3": 18.45, "volume_Å3_per_atom": 15.62, "magnetic_order": "ferromagnetic", "kind_of_order_is_decided_in_this_method": true, "net_moment_μB_per_formula_unit": 1.88, "formation_energy_with_spin_orbit_eV_per_atom": -0.169, "band_gap_with_spin_orbit_eV": 0.0, "states_at_fermi_level_with_spin_orbit_per_eV_per_atom": 1.04, "dimensions_of_bonding": 3, "is_polar": false, "nearest_neighbours_Å": {"Pt–Pt": 2.76, "Rh–Pt": 2.76, "Pt–In": 2.82}, "neighbours": {"Rh": "12 Pt at 2.76 to 2.81 Å [cuboctahedron]", "Pt1": "1 Rh at 2.77 Å, 8 Pt at 2.79 to 2.88 Å and 3 In at 2.82 Å [cuboctahedron]", "Pt2": "8 Pt at 2.76 to 2.81 Å, 3 Rh (1 at 2.79 and 2 at 2.81 Å) and 1 In at 2.82 Å [cuboctahedron]", "Pt3": "8 Pt at 2.76 to 2.88 Å, 2 Rh at 2.76 Å and 2 In at 2.85 Å [cuboctahedron]", "In": "12 Pt (8 at 2.82 and 4 at 2.85 Å) [cuboctahedron]"}, "shortest_distances_of_other_pairs_Å": {"Rh–Rh": 3.96, "In–In": 3.96, "Rh–In": 3.97}, "lowest_mixture_of_other_formulas": [{"formula": "Pt3In", "space_group": "Pm-3m", "share_of_atoms": 0.5, "formation_energy_eV_per_atom": -0.433, "structure_is_from": "the Materials Project"}, {"formula": "RhPt3", "space_group": "I4/mmm", "share_of_atoms": 0.5, "formation_energy_eV_per_atom": -0.025, "structure_is_from": "the Materials Project"}], "energy_above_that_mixture_meV_per_atom": 49}, "structure": {"cell": {"a": 8.881, "b": 3.963, "c": 7.932, "beta": 116.49}, "sites": [["Rh", "2a", 0, 0, 0], ["Pt", "4i", 0.2476, 0, 0.3696], ["Pt", "4i", 0.2493, 0, 0.8777], ["Pt", "4i", 0.4989, 0, 0.757], ["In", "2c", 0, 0, 0.5]], "relaxed_in": "r²SCAN", "before_relaxation": {"source": "a calculated one from the Alexandria database", "space_group": "C2/m", "cell": {"a": 8.948, "b": 4.005, "c": 7.99, "beta": 116.72}, "sites": [["Rh", "2a", 0, 0, 0], ["Pt", "4i", 0.2472, 0, 0.3688], ["Pt", "4i", 0.2515, 0, 0.8791], ["Pt", "4i", 0.4989, 0, 0.7544], ["In", "2c", 0, 0, 0.5]]}}, "run_times": {"relaxation_and_ground_state": ["The learned potential PET-MAD, first guess at the structure, which DFT may not use (8 atoms): 11 s on 4 vCPUs (AMD EPYC).", "Our DFT code, r²SCAN single point, 3 runs (8 atoms): from 12 s (81 k-points, spin-polarised) to 22 s (288 k-points, spin-polarised, light settings) on 4 vCPUs (AMD EPYC), summing to 47 s.", "Our DFT code, r²SCAN single point, 13 runs (spin-polarised): from 9 s (8 atoms, 320 k-points, light settings) to 2.0 min (32 atoms, 324 k-points) on 16 vCPUs (AMD EPYC), summing to 6.7 min.", "Our DFT code, r²SCAN relaxation (8 atoms, 375 k-points, spin-polarised, 5 steps): 21 s on 16 vCPUs (AMD EPYC).", "Our DFT code, r²SCAN single point with band energies (8 atoms, 1,296 k-points, bands at 477 k-points, spin-polarised): 48 s on 16 vCPUs (AMD EPYC).", "Our DFT code, r²SCAN single point with density of states (8 atoms, 192 k-points, 1,536-point k-mesh for the density of states, spin-polarised): 15 s on 16 vCPUs (AMD EPYC).", "Our DFT code, r²SCAN+SOC single point with density of states (8 atoms, 192 k-points, 1,536-point k-mesh for the density of states): 72 s on 16 vCPUs (AMD EPYC).", "Together these used 2.6 vCPU-hours."]}}